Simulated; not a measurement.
{"formula": "NaBaP3O9", "space_group": "P2_12_12_1", "property": "lattice thermal conductivity", "of": {"temperature_K": 600}, "method": {"name": "the phonons' Boltzmann equation with three-phonon, four-phonon and isotope scattering, and wave-like tunnelling between branches, on forces from r²SCAN", "program": "The DFT code, and phono3py 4.13, with our own scripts for the force constants, the four-phonon rates and the isotopes' scattering", "known_error": "In our test of r²SCAN near 300 K on 7 crystals with such strongly damped phonons, it was typically a factor of 1.4 from the measured value, and mostly too low. Our first tests had four-phonon rates from the quartic constants alone. With this record's method, on r²SCAN's or r²SCAN+rVV10's forces from the DFT code, 68 crystals' conductivities near 300 K lay a median of 12% above their measured values, and missed them by a factor of 1.3 on average. Most of those have no molecular ion."}, "notes": ["The conductivity is a mean over directions, for the perfect lattice as it is at 0 K, whether or not that survives to this temperature.", "The force constants were fitted to the forces in 70 randomly displaced supercells, with Born charges found by perturbation theory with r²SCAN.", "The strongest bonds set the cubic forces' share, which says little of a loosely held atom.", "The carriers' medians are weighted by the heat that each mode carries, and that of the free path needn't be the product of the other two. These medians follow whichever modes still carry the heat, so more scattering can raise them.", "Branches are counted from the lowest at each wavevector.", "The phonons' mesh has 63 wavevectors, and a listed mode's share of the heat is that of all its equivalent wavevectors together. The modes nearest Γ also stand for the longer waves that the mesh misses, so their shares, and those of the lowest frequencies, depend on the mesh. The four-phonon rates are sampled at random, so the lifetime and share of a mode that is scattered mostly that way can be far off.", "Tunnelling between branches is in the conductivity, and is left out of the shares of the heat and of the medians.", "An element's sites are numbered in the order in which the structure lists them.", "Wavevectors q are in the reciprocal axes of the conventional cell.", "The remaining notes are on the crystal's structure and ground state.", "The gap in r²SCAN is typically 20 to 30% too narrow, by our tests."], "caution": "Some of these results are doubtful; see the notes after them.", "values": {"conductivity_W_per_m_K": 0.7, "conductivity_by_axis_W_per_m_K": {"a": 0.58, "b": 0.8, "c": 0.72}, "isotopically_pure_conductivity_W_per_m_K": 0.7, "conductivity_in_100_nm_grains_W_per_m_K": 0.66, "conductivity_by_axis_within_one_100_nm_grain_W_per_m_K": {"a": 0.54, "b": 0.76, "c": 0.67}, "frequency_below_which_heat_is_carried_in_100_nm_grains_cm-1": {"50%": 41, "90%": 956}, "percent_of_heat_by_the_lowest_three_branches_in_100_nm_grains": 65, "lattice_thermal_diffusivity_mm2_per_s": 0.28, "isochoric_heat_capacity_MJ_per_m3_K": 2.53, "heat_carriers": {"median_free_path_nm": null, "median_speed_km_per_s": 2.2, "median_lifetime_ps": null, "percent_of_heat_capacity_that_carries_half_the_heat": null}, "frequency_below_which_heat_is_carried_cm-1": {"50%": 39, "90%": 542}, "percent_of_heat_by_frequency_cm-1": {"0 to 200": 86, "200 to 400": 2, "400 to 600": 2, "600 to 800": 1, "800 to 1000": 2, "1000 to 1200": 5, "over 1200": 3}, "percent_of_heat_by_branch": {"1": 35, "2": 24, "3": 9, "4": 5, "5": 3, "6": 2, "7 to 168": 23}, "modes_that_carry_the_most_heat": [{"branch": 1, "at": "q = (1/7, 0, 0)", "equivalent_wavevectors": 2, "frequency_cm-1": 20, "speed_km_per_s": 2.4, "lifetime_ps": null, "percent_of_heat": null}, {"branch": 1, "at": "q = (0, 0, 1/3)", "equivalent_wavevectors": 2, "frequency_cm-1": 22, "speed_km_per_s": 2.3, "lifetime_ps": null, "percent_of_heat": null}, {"branch": 1, "at": "q = (1/7, 1/3, 1/3)", "equivalent_wavevectors": 8, "frequency_cm-1": 36, "speed_km_per_s": 2.2, "lifetime_ps": null, "percent_of_heat": null}, {"branch": 1, "at": "q = (0, 1/3, 0)", "equivalent_wavevectors": 2, "frequency_cm-1": 29, "speed_km_per_s": 2.7, "lifetime_ps": null, "percent_of_heat": null}, {"branch": 2, "at": "q = (0, 1/3, 1/3)", "equivalent_wavevectors": 4, "frequency_cm-1": 39, "speed_km_per_s": 2.6, "lifetime_ps": null, "percent_of_heat": null}, {"branch": 3, "at": "q = (0, 1/3, 0)", "equivalent_wavevectors": 2, "frequency_cm-1": 45, "speed_km_per_s": 3.2, "lifetime_ps": null, "percent_of_heat": null}, {"branch": 1, "at": "q = (1/7, 1/3, 0)", "equivalent_wavevectors": 4, "frequency_cm-1": 29, "speed_km_per_s": 2.3, "lifetime_ps": null, "percent_of_heat": null}, {"branch": 2, "at": "q = (0, 0, 1/3)", "equivalent_wavevectors": 2, "frequency_cm-1": 25, "speed_km_per_s": 2.6, "lifetime_ps": null, "percent_of_heat": null}], "heat_capacity_weighted_anharmonic_linewidth_percent_of_frequency": 5.0, "cubic_forces_at_classical_thermal_displacements_percent_of_harmonic": 19, "four_phonon_percent_of_heat_carrying_phonons_scattering": 18, "tunnelling_percent_of_conductivity": 48}, "structure": {"cell": {"a": 5.773, "b": 11.09, "c": 12.32}, "sites": [["Na", "4a", 0.102, 0.0245, 0.3647], ["Ba", "4a", 0.0965, 0.3925, 0.4176], ["P", "4a", 0.09, 0.2996, 0.6854], ["P", "4a", 0.1022, 0.6512, 0.6438], ["P", "4a", 0.115, 0.9121, 0.6292], ["O", "4a", 0.0106, 0.0611, 0.9275], ["O", "4a", 0.0218, 0.999, 0.5481], ["O", "4a", 0.0846, 0.1805, 0.7593], ["O", "4a", 0.0816, 0.4028, 0.7766], ["O", "4a", 0.1062, 0.7785, 0.58], ["O", "4a", 0.1224, 0.8038, 0.8846], ["O", "4a", 0.1576, 0.062, 0.1807], ["O", "4a", 0.169, 0.3741, 0.1943], ["O", "4a", 0.1845, 0.6931, 0.1271]], "relaxed_in": "r²SCAN", "starting_structure": "a measured one from the Crystallography Open Database"}, "ground_state": {"method": "r²SCAN", "program": "dft", "energy_above_hull_meV_per_atom": 0, "magnetic_order": "none"}, "notes_on_the_results": {"notes": ["The isotopes' scattering is by Tamura's formula, with each atom's density of modes from our own sum over 5,952 wavevectors, in place of phono3py's widths.", "The four-phonon rates are our own sum of the golden rule. Beside the quartic constants, their amplitude has the cubic ones in second order, which cancel much of the quartic term where stiff bonds swing.", "Resonances, which the three-phonon rates already count, are subtracted from the four-phonon ones, and a rate that then falls below zero is set to zero.", "The conductivity may not be converged, since the mesh of phonons has only 63 wavevectors.", "The value along a is rough, since in the relaxation-time approximation it changes by 22% between a coarser mesh of phonons and this one.", "In a piezoelectric crystal single modes' lifetimes are sensitive to the dynamical quadrupoles, which are left out. So the listed modes have no lifetimes or shares of the heat, and only the speed is given for the carriers.", "The conductivity would be 13% higher without four-phonon scattering, and unchanged in the relaxation-time approximation.", "Our own correction for the longest sound waves, which phono3py's mesh samples poorly, gives 12% of the conductivity.", "The grains' walls are taken to scatter every phonon. The conductivity in grains includes 0.34 W/(m K) of tunnelling, which was calculated again with the walls' scattering added to the modes' widths. The values by axis within one grain include tunnelling.", "Tunnelling isn't calculated again for the mean values without four-phonon scattering and with one isotope of each element, but is held at 0.34 W/(m K).", "By the fitted force constants, the lowest optical mode at Γ is 54 cm⁻¹, moving the atoms mostly along a, with 38% of its kinetic energy on O, 33% on Ba and 25% on P (12% on P1); and the lowest mode of the waves that double the cell, at q = (0, 0, 1/2), is 32 cm⁻¹, moving the atoms mostly along a, with 36% of its kinetic energy on Ba, 36% on O and 23% on P. Under 40 cm⁻¹ the fit can be off by tens of cm⁻¹, and can hide a weak instability. A mode can be low because its atoms are heavy, so these shares needn't show which atom is held most loosely.", "At 600 K its phonons are strongly damped. Heat then also shifts their frequencies, which is left out, and can change the value by a third or more.", "A separate calculation of its harmonic spectrum, by frozen waves, found no imaginary mode at its own wavevectors."]}, "run_times": {"this_property": ["Drawing of randomly displaced supercells: 7 s on 4 vCPUs (AMD EPYC).", "r²SCAN single point, 74 runs: from 6 s (168 atoms, 1 k-point) to 1.8 min (280 atoms, 3 k-points) on 16 vCPUs, summing to 42 min.", "r²SCAN DFPT permittivity and Born charges with their ground state (56 atoms, 12 k-points, further k-points of its own for the field's response): 87 s on 16 vCPUs (Intel Xeon).", "phono3py and our own script, phonon Boltzmann transport with three-phonon scattering and randomly sampled four-phonon processes, after a fit of force constants to given forces (56 atoms, 63 three-phonon q-points): 29 min on 60 vCPUs (AMD EPYC).", "Together these used 41 vCPU-hours."]}}